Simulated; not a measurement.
{"formula": "Sr10Bi4O3", "space_group": "I4/mmm", "property": "orbital make-up of the electronic states", "method": {"name": "r²SCAN+rVV10, with Löwdin's projections of the states", "program": "our DFT code", "known_error": "In our tests on 61 crystals, our DFT code and VASP agreed within 0.05 eV on a centre and 1 point on a share nine times in ten, but another choice of orbitals often changes a share by 10 to 60% of itself, and typically moves a centre by 0.1 eV, or by 0.3 for an early metal's d and 0.7 for a metal's p."}, "notes": ["Our DFT code projects the states on free atoms' orbitals, made orthogonal by Löwdin's method, and our own script averages over energy, so counts and shares are approximate.", "A shell's centre is the mean energy of the middle 80% of its filled states, over all its element's atoms, and its marks are the means around their 10% and 90% points. Its count includes its share of the bonds, so a formally empty shell has one too.", "What a shell has below the lowest energy that is counted, as in the 2s bands of N, O and F, is left out, so its count can be short.", "Energies are from the Fermi level, and states are counted down to −12 eV, or −17 for Bi 6s. A shell may have gaps between its marks, so its centre is a mean and needn't be a level. Weight in a distant band can pull a mark far out, and the centre too.", "Densities of states are of both spins, and are converged to about 5%, except beside narrow peaks and in dips. Those at the Fermi level are averaged over about 0.1 eV, so beside a steep edge they take in its tail.", "The rest of the states lies in shells that aren't named, such as most elements' outer s, or in no orbital, as between the atoms. Most metals' empty p shells aren't projected on, so their neighbours' counts and shares take in part of that weight.", "The empty d shell of Sr is projected on for the shares, and not for the counts.", "The d shell of Sr is wide enough to take in part of the neighbours' states, so its weight at the Fermi level can be too high.", "These states are calculated without spin–orbit coupling, which would split Bi 6p."], "structure": {"cell": {"a": 5.062, "c": 38.423}, "sites": [["Sr", "4c", 0, 0.5, 0], ["Sr", "4e", 0, 0, 0.068], ["Sr", "4e", 0, 0, 0.2138], ["Sr", "8g", 0, 0.5, 0.1363], ["Bi", "4e", 0, 0, 0.3017], ["Bi", "4e", 0, 0, 0.4325], ["O", "2a", 0, 0, 0], ["O", "4e", 0, 0, 0.1329]], "relaxed_in": "r²SCAN+rVV10", "starting_structure": "a calculated one from the Alexandria database"}, "values": {"filled_shells": {"Bi 6s": {"electrons_per_atom": 1.8, "centre_eV": -11.7, "lower_mark_eV": -11.9, "upper_mark_eV": -11.4}, "Bi 6p": {"electrons_per_atom": 4.9, "centre_eV": -3.23, "lower_mark_eV": -4.1, "upper_mark_eV": -2.6}, "O 2p": {"electrons_per_atom": 5.4, "centre_eV": -5.39, "lower_mark_eV": -6.0, "upper_mark_eV": -4.7}}, "states_at_the_fermi_level_per_eV_per_atom": 0.37, "mean_states_per_eV_per_atom_in_ranges_from_the_fermi_level": {"−1.5 to 0 eV": 0.078, "−0.3 to 0 eV": 0.23, "0 to 0.3 eV": 0.64, "0 to 1.5 eV": 1.01}, "shares_at_the_fermi_level_percent": {"Sr 4d": 82, "Bi 6p": 3, "Bi 6s": 2, "O 2p": 1, "the rest": 12}, "states_at_the_fermi_level_per_eV_per_atom_of_its_element": {"Sr 4d": 0.51, "Bi 6s": 0.037, "Bi 6p": 0.052, "O 2p": 0.02}}, "ground_state": {"method": "r²SCAN+rVV10", "program": "our DFT code", "energy_above_hull_meV_per_atom": 78, "magnetic_order": "none"}, "notes_on_the_results": {"notes": ["Within 1.5 eV of the Fermi level the density of states, per eV and atom and averaged over about 0.1 eV, is highest (1.34) at +1.10 eV. Unaveraged, it is under 0.002, as in a gap or a very light band, from about −2.04 to −1.04 eV."]}, "run_times": {"this_property": ["Our DFT code, r²SCAN+rVV10 single point with density of states, 2 runs (17 atoms, 7×7×7 k-mesh, 13×13×13 k-mesh for the density of states): 90 to 95 s each on 16 vCPUs (AMD EPYC).", "Of these, the runs added for the analysis of the shells (methods run: r²SCAN+rVV10) used 25 vCPU-minutes.", "Of these, the runs added for the analysis of the Fermi level (methods run: r²SCAN+rVV10) used 24 vCPU-minutes.", "A calculation may also rest on runs that weren't added for it."]}}